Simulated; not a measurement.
{"material": "amorphous SiO₂/largely crystalline HfO₂ with an oxide layer of 50% La and 50% Na, at 10.9×10¹⁴ cations/cm²", "family": "thinner and thicker dipole layers between amorphous silica and largely crystalline hafnia", "design": {"dopant": "Na", "codopant": "La", "share": 50, "cations": 12}, "added_cations_1e14_per_cm2": {"La": 5.44, "Na": 5.44}, "method": "Learned potentials made this structure. NEP89 quenched the two films, and PET-MAD relaxed them, and then, with every mass set to 25 u, melted the middle of the stack at 5000 K, held it at 3200 K for 4.5 ps, cooled it to 1400 K in 9 ps and then to 100 K, and relaxed it. r²SCAN at 500 eV (PAW, Γ point, dipole correction) then relaxed it for up to 12 steps, towards 0.12 eV/Å. Atoms tagged 0 stayed where the potentials put them, and those tagged 2 moved as one body. The undoped stacks' and crystalline oxides' values were calculated beforehand in the DFT code, with the same PAW files. A threshold shift is the vacuum step of a blank, which is the same stack with a layer of HfO₂, less this stack's. The blank's layer has as many cations as this one. What HSE06 adds to the blank is taken from a blank with eight. No cell was tested for whether bonds still join the silica to the hafnia.", "check_against_measurements": "At this dose the method failed its check. With La, Al and Y, mean shifts from the blank were 0.37 V off, where predicting no shift gives 0.29, though the three came out in the measured order. From the stack with no layer, which wasn't the check's zero, they were 0.20 V off. The measured values were interpolated or scaled from other doses, and the other elements and quantities are unchecked at this one. Measured with La alone, in other stacks: −55 mV for each 10¹⁴/cm² (Suarez-Segovia et al., IEEE Electron Device Letters), and −0.35 V from a cap of unknown dose (Sato et al., VLSI Symposium 2008). No measured shift was compared for Na.", "limits": "There is no silicon channel, gate metal or fixed charge, and the layer was put at the interface by hand. The potentials have no explicit long-range electrostatics. PET-MAD's energies favour large dipoles more than r²SCAN's do, so it probably exaggerates differences between layers. The slab's free faces can set its gap. The melt's height is fixed by an assumed volume for each oxide, which the added thickness mostly repeats.", "note": "This is one small glass. Its step scatters from glass to glass by 0.6 to 1.2 V, depending on the layer, so only the mean of many is a prediction. A state's shares are as the DFT code divides it among the atoms, and another division would give other shares.", "zero_of_the_shifts": "The blank only adds HfO₂ to HfO₂, which should shift nothing, yet its vacuum step lies 0.41 ± 0.05 V from that of the stack with no layer, for an unknown cause. So the zero of these shifts is unsure by about that much, and those from the blank were mostly more negative than the measured ones.", "threshold_shift_of_all_cells_V": {"mean": -1.613, "standard_error": 0.081, "cells": 126, "mean_from_the_stack_with_no_layer": -1.198}, "r2SCAN": {"vacuum_step_hafnia_less_silica_eV": -0.144, "slab_gap_eV": 4.057, "highest_filled_state_shares": {"O": 0.93, "Si": 0.06, "Hf": 0.0, "La": 0.0, "Na": 0.01}, "lowest_empty_state_shares": {"O": 0.54, "Si": 0.04, "Hf": 0.11, "La": 0.23, "Na": 0.07}, "threshold_shift_V": -1.214, "largest_force_left_eV_per_angstrom": 0.1, "dopants": {"La": {"effective_coordination_number": 5.42, "oxygen_bond_angstrom": 2.42, "share_of_its_oxygens_on_Si": 0.33, "share_of_its_oxygens_on_Hf": 0.67}, "Na": {"effective_coordination_number": 4.01, "oxygen_bond_angstrom": 2.328, "share_of_its_oxygens_on_Si": 0.8, "share_of_its_oxygens_on_Hf": 0.24}}, "Si_O_Si_bridges": 41, "oxygens_on_one_Si": 14, "O_O_bonds": 0}, "structure_from_the_learned_potentials": {"cell_angstrom": [10.5, 10.5, 30.0], "elements": "O Si O Si O O O Si Si Si Si O O O O O O O Si O O O O O O O O Si Si O O O Si Si Si Si O O O O O Si O Si Si O O Si O O O Si Si Si O O Si O O O O O O O O O O Si Si O O Si O O O O Hf O Hf O Hf O O O O O O O Hf O O O O Hf O Hf Hf Hf Hf Hf O O O O O O O O Hf Hf O O O O O O O O Hf Hf O O Hf O Hf O O Hf O Hf O Hf O O Hf O Hf O Hf Hf O Hf O O La Na La O O O Na Na O O O Na O O La O La Na O La Na O La O", "tags": "111000110111011110001100110111010010110011110001111000000001000001000001122112111111121221121221221122221211112111222112122222222112112122121122111111111111111111111111", "positions_angstrom": [[8.381, 5.081, 12.535], [3.75, 2.118, 12.204], [6.358, 2.699, 9.869], [8.991, 2.382, 6.481], [5.299, 9.043, 7.38], [9.316, 6.219, 5.395], [8.873, 2.359, 16.088], [9.415, 1.609, 11.472], [4.609, 7.704, 7.963], [1.33, 3.612, 11.343], [5.103, 3.377, 14.55], [1.96, 0.246, 10.689], [9.418, 9.768, 7.742], [0.152, 2.553, 10.91], [6.884, 5.728, 9.847], [1.903, 6.92, 10.348], [4.283, 5.168, 9.718], [3.86, 3.095, 8.268], [1.38, 1.75, 6.84], [6.755, 5.609, 5.387], [2.319, 2.98, 12.465], [4.902, 7.647, 9.564], [10.026, 8.776, 5.394], [5.055, 3.831, 6.128], [5.718, 4.922, 14.59], [10.088, 0.202, 11.936], [8.08, 2.36, 7.835], [5.378, 6.222, 10.278], [9.629, 5.544, 11.686], [9.996, 7.088, 11.823], [10.437, 7.407, 7.592], [8.53, 1.269, 10.185], [5.292, 5.45, 6.061], [2.692, 6.386, 6.412], [2.81, 1.098, 9.586], [8.342, 5.941, 9.02], [5.244, 6.399, 11.883], [9.439, 5.279, 10.013], [0.071, 2.704, 6.753], [8.96, 0.892, 5.776], [1.915, 4.056, 9.869], [1.174, 10.351, 12.086], [0.507, 4.757, 12.138], [0.755, 7.742, 10.988], [9.948, 10.167, 6.244], [8.339, 5.241, 7.58], [8.464, 3.611, 5.562], [7.302, 1.703, 9.164], [8.772, 2.191, 12.842], [1.411, 8.758, 12.126], [4.797, 3.206, 12.93], [4.161, 2.634, 6.746], [5.199, 0.071, 7.895], [8.218, 5.172, 5.961], [0.951, 0.298, 6.242], [2.693, 2.35, 6.074], [10.4, 7.28, 5.962], [2.547, 5.174, 7.505], [3.906, 0.121, 8.873], [10.433, 8.701, 9.909], [8.208, 7.57, 8.861], [5.4, 6.366, 7.428], [3.919, 6.022, 5.378], [6.625, 0.3, 8.602], [1.715, 1.569, 8.403], [3.636, 2.104, 10.562], [4.995, 1.237, 6.769], [9.597, 8.398, 8.592], [3.162, 4.442, 8.833], [3.12, 7.67, 7.306], [1.366, 6.71, 5.56], [7.375, 8.812, 15.086], [3.13, 10.097, 20.348], [1.893, 9.727, 24.618], [1.894, 6.23, 24.622], [10.031, 5.257, 15.89], [2.898, 1.796, 17.037], [1.892, 2.727, 24.619], [5.843, 6.123, 17.584], [3.013, 5.711, 20.309], [4.161, 4.025, 20.334], [2.143, 7.826, 19.265], [8.197, 2.595, 19.029], [6.576, 9.685, 16.245], [8.296, 9.903, 14.345], [4.298, 4.48, 22.609], [4.177, 2.312, 18.513], [9.548, 4.485, 22.608], [3.044, 7.978, 24.194], [5.685, 2.708, 20.936], [0.412, 9.811, 20.957], [9.552, 7.977, 22.609], [10.212, 7.509, 18.469], [3.041, 0.978, 24.191], [6.819, 0.98, 22.805], [5.005, 9.312, 17.316], [0.458, 9.728, 23.089], [5.709, 6.229, 23.093], [6.778, 7.975, 20.231], [9.846, 8.119, 20.423], [9.545, 0.984, 22.606], [1.573, 4.48, 22.804], [9.584, 9.732, 24.557], [9.582, 2.732, 24.559], [1.857, 4.806, 17.672], [9.586, 6.229, 24.564], [7.369, 5.022, 16.864], [5.644, 9.614, 21.02], [4.656, 0.864, 20.318], [3.665, 7.801, 20.496], [6.823, 4.481, 22.803], [3.584, 10.494, 16.519], [4.952, 7.941, 18.924], [7.301, 7.189, 18.342], [4.294, 0.979, 22.608], [7.145, 6.229, 24.622], [4.335, 9.73, 24.566], [4.925, 7.35, 16.304], [5.015, 6.661, 13.91], [8.29, 0.98, 24.19], [1.476, 1.324, 18.439], [4.335, 6.227, 24.562], [8.294, 7.978, 24.193], [1.578, 7.979, 22.803], [3.041, 4.477, 24.193], [7.142, 2.731, 24.62], [6.825, 7.978, 22.805], [5.705, 2.73, 23.092], [7.144, 9.728, 24.619], [1.27, 6.057, 19.157], [0.239, 2.535, 20.86], [5.706, 9.728, 23.094], [3.048, 2.362, 20.715], [8.283, 9.269, 20.087], [0.456, 2.73, 23.09], [8.248, 6.724, 20.727], [8.292, 4.48, 24.192], [1.57, 0.979, 22.802], [1.49, 1.041, 20.432], [0.458, 6.23, 23.093], [0.345, 6.299, 20.961], [9.002, 6.426, 17.234], [4.3, 7.985, 22.612], [4.332, 2.729, 24.561], [8.236, 4.162, 14.688], [6.633, 3.962, 11.538], [6.547, 2.392, 17.602], [9.769, 5.052, 18.715], [3.148, 6.463, 14.251], [5.472, 6.492, 20.998], [8.386, 0.886, 20.705], [6.452, 0.649, 13.412], [1.5, 0.424, 13.538], [4.175, 0.715, 12.782], [5.311, 4.634, 18.76], [10.294, 3.493, 8.871], [8.24, 7.607, 15.753], [6.191, 8.286, 14.06], [9.946, 0.888, 14.603], [3.865, 3.215, 15.589], [8.46, 4.46, 20.554], [3.388, 8.67, 10.817], [5.652, 0.22, 18.612], [10.291, 3.0, 17.806], [3.288, 9.905, 14.318], [1.3, 2.465, 15.97], [1.875, 4.832, 15.366], [6.343, 2.48, 15.028]]}, "structure_after_r2SCAN": {"cell_angstrom": [10.5, 10.5, 30.0], "elements": "O Si O Si O O O Si Si Si Si O O O O O O O Si O O O O O O O O Si Si O O O Si Si Si Si O O O O O Si O Si Si O O Si O O O Si Si Si O O Si O O O O O O O O O O Si Si O O Si O O O O Hf O Hf O Hf O O O O O O O Hf O O O O Hf O Hf Hf Hf Hf Hf O O O O O O O O Hf Hf O O O O O O O O Hf Hf O O Hf O Hf O O Hf O Hf O Hf O O Hf O Hf O Hf Hf O Hf O O La Na La O O O Na Na O O O Na O O La O La Na O La Na O La O", "tags": "111000110111011110001100110111010010110011110001111000000001000001000001122112111111121221121221221122221211112111222112122222222112112122121122111111111111111111111111", "positions_angstrom": [[8.351, 5.057, 12.374], [3.757, 2.093, 12.143], [6.292, 2.681, 9.812], [8.991, 2.382, 6.481], [5.299, 9.043, 7.38], [9.316, 6.219, 5.395], [8.897, 2.188, 15.918], [9.474, 1.563, 11.426], [4.609, 7.704, 7.963], [1.36, 3.58, 11.317], [5.163, 3.313, 14.352], [1.965, 0.138, 10.596], [9.418, 9.768, 7.742], [0.237, 2.477, 10.864], [6.892, 5.696, 9.79], [1.975, 6.902, 10.319], [4.302, 5.163, 9.675], [3.86, 3.095, 8.268], [1.38, 1.75, 6.84], [6.755, 5.609, 5.387], [2.366, 3.024, 12.47], [4.926, 7.646, 9.553], [10.026, 8.776, 5.394], [5.055, 3.831, 6.128], [5.742, 4.856, 14.494], [10.093, 0.112, 11.792], [8.08, 2.36, 7.835], [5.399, 6.206, 10.233], [9.651, 5.526, 11.629], [10.067, 7.049, 11.809], [10.437, 7.407, 7.592], [8.523, 1.326, 10.167], [5.292, 5.45, 6.061], [2.692, 6.386, 6.412], [2.786, 1.059, 9.56], [8.342, 5.941, 9.02], [5.304, 6.32, 11.82], [9.49, 5.292, 9.957], [0.071, 2.704, 6.753], [8.96, 0.892, 5.776], [1.911, 4.077, 9.854], [1.174, 10.3, 11.987], [0.489, 4.688, 12.12], [0.814, 7.704, 10.961], [9.948, 10.167, 6.244], [8.339, 5.241, 7.58], [8.464, 3.611, 5.562], [7.287, 1.709, 9.149], [8.899, 2.149, 12.811], [1.457, 8.717, 12.11], [4.865, 3.173, 12.737], [4.161, 2.634, 6.746], [5.199, 0.071, 7.895], [8.218, 5.172, 5.961], [0.951, 0.298, 6.242], [2.693, 2.35, 6.074], [10.4, 7.28, 5.962], [2.547, 5.174, 7.505], [3.906, 0.121, 8.873], [10.468, 8.652, 9.891], [8.208, 7.57, 8.861], [5.4, 6.366, 7.428], [3.919, 6.022, 5.378], [6.625, 0.3, 8.602], [1.715, 1.569, 8.403], [3.54, 2.109, 10.521], [4.995, 1.237, 6.769], [9.597, 8.398, 8.592], [3.162, 4.442, 8.833], [3.12, 7.67, 7.306], [1.366, 6.71, 5.56], [7.422, 8.681, 14.711], [3.261, 9.97, 19.931], [2.024, 9.639, 24.168], [2.025, 6.142, 24.172], [10.119, 5.151, 15.5], [2.972, 1.676, 16.664], [2.022, 2.639, 24.168], [5.987, 5.999, 17.185], [3.138, 5.62, 19.884], [4.245, 3.903, 19.888], [2.382, 7.716, 18.69], [8.316, 2.536, 18.74], [6.73, 9.576, 15.923], [8.397, 9.72, 13.979], [4.429, 4.392, 22.159], [4.252, 2.202, 18.134], [9.679, 4.397, 22.158], [3.175, 7.89, 23.744], [5.796, 2.632, 20.488], [0.542, 9.698, 20.515], [9.682, 7.889, 22.159], [10.37, 7.453, 18.005], [3.172, 0.89, 23.741], [6.95, 0.892, 22.355], [5.121, 9.239, 16.942], [0.589, 9.64, 22.639], [5.84, 6.141, 22.643], [6.915, 7.918, 19.807], [9.962, 8.033, 19.971], [9.676, 0.896, 22.156], [1.704, 4.392, 22.354], [9.715, 9.644, 24.107], [9.713, 2.644, 24.108], [1.958, 4.653, 17.283], [9.717, 6.141, 24.114], [7.542, 4.865, 16.599], [5.777, 9.532, 20.581], [4.754, 0.772, 19.908], [3.804, 7.692, 20.04], [6.954, 4.393, 22.353], [3.69, 10.396, 16.144], [5.124, 7.845, 18.494], [7.445, 7.059, 17.952], [4.425, 0.891, 22.158], [7.276, 6.141, 24.172], [4.466, 9.642, 24.116], [5.056, 7.265, 15.92], [5.044, 6.633, 13.835], [8.421, 0.892, 23.74], [1.574, 1.155, 18.052], [4.466, 6.139, 24.112], [8.425, 7.89, 23.743], [1.709, 7.891, 22.352], [3.172, 4.389, 23.742], [7.273, 2.643, 24.17], [6.956, 7.89, 22.354], [5.836, 2.642, 22.642], [7.275, 9.64, 24.169], [1.423, 5.989, 18.707], [0.374, 2.432, 20.384], [5.837, 9.64, 22.643], [3.159, 2.245, 20.32], [8.416, 9.201, 19.596], [0.586, 2.642, 22.639], [8.39, 6.678, 20.315], [8.423, 4.392, 23.742], [1.7, 0.891, 22.352], [1.611, 0.913, 20.03], [0.588, 6.142, 22.643], [0.528, 6.27, 20.51], [9.12, 6.329, 16.857], [4.431, 7.897, 22.161], [4.463, 2.641, 24.111], [8.305, 4.004, 14.459], [6.59, 3.993, 11.431], [6.681, 2.271, 17.297], [9.886, 5.009, 18.338], [3.165, 6.445, 14.01], [5.62, 6.402, 20.548], [8.52, 0.8, 20.261], [6.436, 0.474, 13.251], [1.526, 0.449, 13.39], [4.17, 0.669, 12.67], [5.417, 4.521, 18.33], [10.305, 3.48, 8.871], [8.189, 7.377, 15.312], [6.152, 8.336, 13.709], [9.989, 0.701, 14.556], [3.876, 3.102, 15.294], [8.477, 4.409, 20.146], [3.497, 8.615, 10.93], [5.772, 0.134, 18.211], [10.418, 2.896, 17.575], [3.227, 9.671, 14.053], [1.317, 2.322, 15.652], [1.874, 4.669, 14.932], [6.381, 2.372, 14.784]]}, "run_times": ["melt and quench of 2 cells with the learned potential PET-MAD, 64 runs (168 atoms): 3,001 to 10,819 s each on 4 vCPUs (AMD EPYC, Intel Xeon).", "r²SCAN relaxation, 126 runs (168 atoms): 140 to 1,086 s each on 16 vCPUs (AMD EPYC, Intel Xeon).", "HSE06 single point, 4 runs (168 atoms): 629 to 934 s each on 16 vCPUs (AMD EPYC, Intel Xeon)."]}